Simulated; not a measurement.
{"formula": "Sr6V9O2S22", "space_group": "P-1", "property": "magnetic ground state among collinear orders", "method": {"name": "r²SCAN", "program": "dft", "known_error": "On insulators without a U in our tests, it told rightly whether a magnet has a net moment or is an antiferromagnet in 124 of 135, missed measured ordered moments by 0.4 μB on average, and gave an order to 9 of 22 that really have none. Its competing phases and elements may have used one too. Put on one zero, their energies agreed within 0.13 meV per atom in nine of ten, but about one magnetic run in fifty ended in another state."}, "notes": ["The moments are spins alone, and a site's is that within a sphere whose radius is about 0.4 of its atom's shortest bond.", "A label such as V5 counts that element's sites, in the structure's order."], "caution": "Some of these results are doubtful; see the notes after them.", "values": {"magnetic_order": "ferromagnetic", "kind_of_order_is_decided_in_this_method": false, "net_moment_μB_per_formula_unit": 11.0, "magnetisation_T": 0.16, "site_moments_μB": {"V5": 1.43, "V2": 1.43, "V8": 1.46, "V7": 1.44, "V3": 1.44, "V4": 1.42, "V6": 1.41, "S10": -0.09, "S13": -0.08, "S22": -0.08, "S1": -0.07, "S7": -0.08, "S16": -0.08, "S12": -0.07, "S11": -0.08, "S4": -0.08, "S19": -0.06, "S20": -0.08, "S3": -0.09, "S5": -0.07, "S18": -0.09}, "list_of_orders_from_another_structure_or_filling": [{"order": "spins opposed in none of the V–V pairs at 3.16 Å, none at 3.56 Å and all at 11.68 Å", "energy_meV_per_magnetic_atom": -0.2}, {"order": "parallel spins", "energy_meV_per_magnetic_atom": 0}, {"order": "spins opposed in none of the V–V pairs at 3.16 Å, half at 3.56 Å and all at 11.68 Å", "energy_meV_per_magnetic_atom": 10.8}, {"order": "spins opposed in none of the V–V pairs at 3.16 Å, half at 3.56 Å and none at 11.68 Å", "energy_meV_per_magnetic_atom": 11.1}]}, "structure": {"cell": {"a": 8.935, "b": 12.647, "c": 15.491, "alpha": 78.9, "beta": 89.97, "gamma": 69.87}, "sites": [["Sr", "2i", 0.0202, 0.1617, 0.2958], ["Sr", "2i", 0.0981, 0.1687, 0.0125], ["Sr", "2i", 0.1296, 0.1713, 0.6198], ["Sr", "2i", 0.3672, 0.8429, 0.8812], ["Sr", "2i", 0.4095, 0.8309, 0.498], ["Sr", "2i", 0.4645, 0.8312, 0.2032], ["V", "2i", 0.0182, 0.9584, 0.1715], ["V", "2i", 0.0542, 0.5033, 0.6087], ["V", "2i", 0.1022, 0.4994, 0.8085], ["V", "2i", 0.1996, 0.4955, 0.0391], ["V", "2i", 0.2391, 0.4991, 0.2427], ["V", "2i", 0.3258, 0.5009, 0.4766], ["V", "2i", 0.3737, 0.5046, 0.6762], ["V", "2i", 0.4631, 0.4985, 0.9048], ["V", "2i", 0.4792, 0.0347, 0.3273], ["O", "2i", 0.0548, 0.895, 0.8501], ["O", "2i", 0.4488, 0.1112, 0.6493], ["S", "2i", 0.0168, 0.3921, 0.0787], ["S", "2i", 0.046, 0.9093, 0.5132], ["S", "2i", 0.05, 0.6209, 0.1353], ["S", "2i", 0.0981, 0.3747, 0.296], ["S", "2i", 0.122, 0.6055, 0.3548], ["S", "2i", 0.1479, 0.8998, 0.2984], ["S", "2i", 0.1621, 0.3848, 0.5053], ["S", "2i", 0.1722, 0.9029, 0.0699], ["S", "2i", 0.1799, 0.1012, 0.8269], ["S", "2i", 0.1867, 0.6345, 0.5638], ["S", "2i", 0.2387, 0.3714, 0.7193], ["S", "2i", 0.2631, 0.6181, 0.7821], ["S", "2i", 0.3039, 0.3813, 0.932], ["S", "2i", 0.3203, 0.907, 0.6751], ["S", "2i", 0.3256, 0.0933, 0.4281], ["S", "2i", 0.329, 0.6293, 0.9931], ["S", "2i", 0.3472, 0.0931, 0.2004], ["S", "2i", 0.3875, 0.3751, 0.1507], ["S", "2i", 0.4176, 0.6052, 0.2075], ["S", "2i", 0.4468, 0.3927, 0.3654], ["S", "2i", 0.4548, 0.0909, 0.9848], ["S", "2i", 0.4743, 0.6228, 0.4165]], "relaxed_in": "r²SCAN", "starting_structure": "a measured one from the Crystallography Open Database"}, "ground_state": {"method": "r²SCAN", "program": "dft", "energy_above_hull_meV_per_atom": 0}, "notes_on_the_results": {"notes": ["By their coarse meshes of k-points, the list's energies can be several meV off.", "The runs in the list of orders had another structure, spin state or filling of the orbitals than the ground state, so their energies don't measure the coupling of its spins.", "The crystal's relaxation began in space group R-3 with 39 atoms in the primitive cell, and didn't keep that symmetry.", "The magnetic order is undecided, since an order that lay near or below parallel spins in rougher runs has no final run on this structure. The values are for the lowest that has one.", "This is the lowest state found from 24 collinear starts. The list's distances and energies, per magnetic atom, are from rougher runs with fewer k-points, on the structure to which parallel spins first relaxed. With the two compared states relaxed and with the full k-points, the best other state (spins opposed in 1/3 of the pairs at 3.16 Å, 1/3 at 3.56 Å and 1/6 at 11.68 Å) lies 14.9 meV per magnetic atom higher. The list leaves out further states, from +30 up. The atoms that count as magnetic here are 7/9 of the V.", "Parallel spins gain 42 meV per magnetic atom on leaving the crystal's symmetry, under which the electrons share a degenerate level's orbitals equally. That comes from filling some of those orbitals rather than others, together with the distortion, and mostly from the filling if the atoms hardly move.", "Another order, which lay 0.2 meV per magnetic atom below parallel spins in the rougher runs, has no final run on this state's structure. So their lead may be smaller.", "Without a U, the gap in r²SCAN of a compound with moments on an open d shell can be several times too narrow."]}}